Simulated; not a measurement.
{"reaction": "Zr(NHtBu)4 → Zr(NH2)(NHtBu)3 + Me2C=CH2", "what": "Loss of an alkene from NHtBu in tetrakis(tert-butylamido)zirconium, in the gas", "ligands": {"NHtBu": "tert-butylamido", "NH2": "amido"}, "about": "Each species is calculated as one uncharged molecule in vacuum, in its lowest form found, whatever its form in a real solid, liquid or vapour. Molecules are chosen to fill series, and some have never been made.", "series": ["Loss of an alkene from NHtBu in M(NHtBu)4, in the gas", "Loss of an alkene from X in ZrX4, in the gas", "Loss of an alkene from NHtBu in Zr(NHtBu)Z3, in the gas"], "method": {"program": "The DFT code, in Gaussian basis sets, with all electrons and scalar relativity (X2C).", "structures": "Shapes, conformers and spins were searched with the learned potential OrbMol-v2. The lowest few of each spin were then relaxed in PBE0-D3(BJ), which also gave the harmonic vibrations. That used x2c-TZVPPall on C and H, and the energies' basis on other atoms.", "energies": "Single points on those structures, each with a search for lower electronic states, in x2c-TZVPPall (quadruple zeta from K on) with added diffuse functions, and with no counterpoise correction. Open shells are unrestricted, and so is a singlet where that lowers it. Each species has the spin that is lowest in ωB97M-V, which is the main method. ωB97M(2) is a double hybrid.", "thermal_terms": "An ideal gas at 1 bar, of rigid rotors with PBE0-D3(BJ)'s unscaled harmonic vibrations. The entropy of modes under about 100 cm⁻¹ is damped by Grimme's formula. Only one conformer counts, so entropies and free energies of floppy molecules are rough. All the methods share these terms, and the spin–orbit shift.", "charges_and_bond_orders": "Intrinsic charges and spin populations come from the DFT code's own form of intrinsic atomic orbitals, and bond orders are Wiberg–Mayer indices in similar orbitals.", "spin_orbit_coupling": "Its shift is that of self-consistent two-component PBE0, in a triple-zeta basis with spin–orbit core potentials on heavy atoms. A light degenerate radical has its first-order lowering instead, and a free F, Cl or Br atom has its hydride's shift plus that lowering (an atom's from the DFT code's built-in PBE atom)."}, "check_against_measurements": "This kind of step is unchecked, as the check had no such case. On 16 measured enthalpies of reductive elimination (of H2, CH4, SiH4 or a halogen, mostly from groups 13 and 14), ωB97M-V is off by a mean of 11 kJ/mol (3.7%), and passes the marks that were set beforehand.", "check_of_the_search": "Of 139 random reactions that were searched again, with 2.5 times the effort and other random starts, 0 of 263 species and 2 of 32 saddles came out over 4 kJ/mol lower. The largest fall in a barrier was 41 kJ/mol (13%). The reaction enthalpies moved by a mean of 0.1 kJ/mol (0.04%). That leaves out 1 whose repeat hadn't ended.", "products_less_reactants": {"enthalpy_at_298_K_kJ_per_mol": {"ωB97M-V": 68.0, "PBE0-D3(BJ)": 73.7, "r²SCAN-D4": 65.4, "ωB97M(2)": 71.2}, "agreement": "The 4 values agree on its sign. They span 8 kJ/mol, or 12% of ωB97M-V's.", "its_parts_kJ_per_mol": {"ωB97M-V electronic energy": 78.1, "spin–orbit shift": 0.0, "PBE0-D3(BJ) zero-point energy": -12.3, "heating to 298 K": 2.1}, "PBE0-D3(BJ)_entropy_at_298_K_J_per_mol_K": 209, "ωB97M-V_Gibbs_energy_at_1_bar_kJ_per_mol": {"298 K": 6, "500 K": -40, "700 K": -85}, "D3(BJ)_dispersion's_part_of_PBE0's_value_kJ_per_mol": 25.7}, "barrier": {"path": "One step, in the reactant's spin, in which a hydrogen moves from the alkyl group's second carbon to the ligand's donor atom, whose bond to that group breaks. No other mechanism was searched, and one may be faster.", "search": "It's the lowest found in 48 tries with the learned potential OrbMol-v2, refined in PBE0-D3(BJ). Only the potential's own saddle, which lies close by, was followed downhill to both sides.", "check_against_measurements": "This kind of step is unchecked, as the check had no such case. A check on 9 measured activation energies (of β-hydride elimination from alkyls of B, Al and Ga, and of the decay of SiH4, Si2H6 and GeH4) missed its marks, as only 5 gave a saddle in PBE0. With ωB97M-V added for such saddles, 9 of the same cases give one, and ωB97M-V is off by a mean of 10 kJ/mol (6.3%), and most on Si2H6, whose saddle lies under its products. Its changes between like molecules are 83% off, and too few are clear for a verdict.", "from_the_separate_reactants_to_the_saddle_without_tunnelling": {"enthalpy_at_298_K_kJ_per_mol": {"ωB97M-V": 279.9, "PBE0-D3(BJ)": 267.1, "r²SCAN-D4": 262.0, "ωB97M(2)": 280.6}, "agreement": "The 4 values agree on its sign. They span 19 kJ/mol, or 7% of ωB97M-V's.", "its_parts_kJ_per_mol": {"ωB97M-V electronic energy": 296.3, "spin–orbit shift": 0.0, "PBE0-D3(BJ) zero-point energy": -14.8, "heating to 298 K": -1.5}, "PBE0-D3(BJ)_entropy_at_298_K_J_per_mol_K": 1, "ωB97M-V_Gibbs_energy_at_1_bar_kJ_per_mol": {"298 K": 280, "500 K": 279, "700 K": 279}, "D3(BJ)_dispersion's_part_of_PBE0's_value_kJ_per_mol": -3.9}, "saddle_in_PBE0-D3(BJ)": {"imaginary_wavenumber_cm⁻¹": 1065, "breaking": [{"bond": "C–H", "length_Å": 1.662, "order": 0.29}, {"bond": "N–C", "length_Å": 1.557, "order": 0.86}], "forming": [{"bond": "N–H", "length_Å": 1.153, "order": 0.57}], "moving_hydrogen's_intrinsic_charge_e": 0.28, "centre's_intrinsic_charge_e": 1.41, "atoms_Å": "Zr 0.000 0.000 0.000; C -0.220 4.212 -0.123; C -0.679 2.966 -0.877; C 0.391 2.563 -1.888; C -1.985 3.263 -1.612; N -0.863 1.855 0.047; H -0.970 4.509 0.614; H -0.065 5.054 -0.803; H 0.713 4.015 0.407; H 0.096 1.666 -2.443; H 0.557 3.353 -2.621; H 1.347 2.370 -1.390; H -1.869 4.092 -2.315; H -2.769 3.531 -0.900; H -2.320 2.383 -2.164; H -1.523 2.108 0.775; C -2.424 -2.884 -1.440; C -1.036 -2.432 -1.894; C 0.027 -3.265 -1.190; C -0.906 -2.613 -3.404; N -0.833 -1.024 -1.560; H -2.520 -2.769 -0.359; H -2.605 -3.932 -1.694; H -3.200 -2.280 -1.916; H 1.026 -2.979 -1.525; H -0.111 -4.327 -1.404; H -0.023 -3.129 -0.108; H 0.078 -2.286 -3.742; H -1.041 -3.659 -3.688; H -1.662 -2.023 -3.930; H -1.387 -0.450 -2.190; C 3.223 -1.050 1.744; C 3.160 0.194 0.876; C 2.590 1.415 1.577; C 4.456 0.543 0.165; N 2.151 -0.313 -0.196; H 2.271 -1.291 0.404; H 2.993 -0.867 2.796; H 4.184 -1.564 1.669; H 1.656 1.172 2.094; H 2.403 2.242 0.886; H 3.293 1.759 2.336; H 4.323 1.338 -0.576; H 4.866 -0.338 -0.336; H 5.193 0.880 0.895; H 2.595 -0.405 -1.105; C -1.129 -2.870 2.905; C -0.939 -1.356 2.818; C -0.329 -0.840 4.120; C -2.285 -0.683 2.576; N -0.064 -1.033 1.705; H -0.164 -3.365 3.037; H -1.582 -3.250 1.988; H -1.771 -3.140 3.747; H 0.650 -1.293 4.286; H -0.197 0.243 4.073; H -0.967 -1.077 4.975; H -2.169 0.404 2.548; H -2.993 -0.921 3.371; H -2.717 -1.014 1.628; H 0.892 -1.418 1.854"}}, "rates": {"method": "Transition-state theory for this one path, with no tunnelling or recrossing. It's capped where the step or its reverse would outrun the collisions of hard spheres 5 Å across. It's the forward rate alone, in the high-pressure limit, so a small molecule at a reactor's pressure can be far slower, and a surface far faster. The rates aren't checked against measurements, and an error of 10 kJ/mol changes one 8-fold at 300 °C. The methods share their entropies, whose error can be tenfold too, and isn't in the spread.", "200 °C": {"log10_of_the_rate_per_s": {"ωB97M-V": -17.8, "PBE0-D3(BJ)": -16.4, "r²SCAN-D4": -15.8, "ωB97M(2)": -17.9}, "spread_across_methods_in_powers_of_ten": 2.1, "in_ωB97M-V": {"set_by": "the saddle", "ΔH_kJ_per_mol": 279, "log10_of_the_prefactor_of_exp(−ΔH/RT)_per_s": 13.0}}, "300 °C": {"log10_of_the_rate_per_s": {"ωB97M-V": -12.3, "PBE0-D3(BJ)": -11.2, "r²SCAN-D4": -10.7, "ωB97M(2)": -12.4}, "spread_across_methods_in_powers_of_ten": 1.7, "in_ωB97M-V": {"set_by": "the saddle", "ΔH_kJ_per_mol": 279, "log10_of_the_prefactor_of_exp(−ΔH/RT)_per_s": 13.1}}, "400 °C": {"log10_of_the_rate_per_s": {"ωB97M-V": -8.5, "PBE0-D3(BJ)": -7.5, "r²SCAN-D4": -7.1, "ωB97M(2)": -8.5}, "spread_across_methods_in_powers_of_ten": 1.4, "in_ωB97M-V": {"set_by": "the saddle", "ΔH_kJ_per_mol": 279, "log10_of_the_prefactor_of_exp(−ΔH/RT)_per_s": 13.1}}}, "species": [{"species": "Zr(NHtBu)4", "name": "tetrakis(tert-butylamido)zirconium", "formula": "C16H40N4Zr", "spin": "singlet", "starts_relaxed": {"by the learned potential": 48, "by DFT, until clearly higher": 2}, "in_PBE0-D3(BJ)": {"bonds_to_the_centre": [{"ligand": "NHtBu", "count": 4, "distances_Å": {"Zr–N": 2.057}, "bond_order": 0.97, "relaxed_force_constant_N_per_m": 265, "ligand's_intrinsic_charge_e": -0.36}], "angles_degrees": {"N–Zr–N": [107, 108, 113]}, "centre's_charge_e": {"intrinsic": 1.42, "Bader": 2.45}, "dipole_moment_D": 0.01, "highest_filled_level_eV": -6.03, "orbital_gap_eV": 5.66, "zero_point_energy_kJ_per_mol": 1441.3, "entropy_at_298_K_J_per_mol_K": 780, "strongest_harmonic_infrared_bands_[cm⁻¹,km/mol]": [[1000, 213], [1250, 655], [3035, 232], [3112, 217], [3125, 442]], "atoms_Å": "Zr 0.000 0.000 0.000; C 0.328 4.156 -0.312; C -0.562 3.057 -0.893; C 0.051 2.545 -2.191; C -1.951 3.627 -1.179; N -0.671 1.944 0.040; H -0.076 4.511 0.639; H 0.400 5.011 -0.989; H 1.334 3.775 -0.131; H -0.592 1.794 -2.657; H 0.185 3.359 -2.906; H 1.029 2.092 -2.008; H -1.903 4.457 -1.889; H -2.409 3.998 -0.258; H -2.600 2.852 -1.591; H -1.128 2.254 0.892; C -2.449 -2.924 -1.712; C -1.047 -2.360 -1.948; C -0.038 -3.162 -1.135; C -0.702 -2.468 -3.433; N -0.979 -0.967 -1.529; H -2.702 -2.884 -0.651; H -2.524 -3.962 -2.045; H -3.193 -2.339 -2.258; H 0.981 -2.814 -1.325; H -0.083 -4.221 -1.393; H -0.237 -3.067 -0.064; H 0.295 -2.064 -3.619; H -0.729 -3.505 -3.774; H -1.415 -1.897 -4.034; H -1.606 -0.408 -2.098; C 4.189 -0.653 0.656; C 3.195 0.442 0.270; C 2.756 1.190 1.524; C 3.868 1.420 -0.692; N 2.021 -0.157 -0.350; H 3.722 -1.362 1.341; H 5.076 -0.235 1.138; H 4.515 -1.203 -0.230; H 2.317 0.504 2.253; H 2.012 1.953 1.281; H 3.605 1.686 1.999; H 3.183 2.228 -0.955; H 4.159 0.911 -1.614; H 4.767 1.860 -0.252; H 2.304 -0.710 -1.153; C -1.756 -2.645 2.721; C -1.592 -1.132 2.580; C -1.539 -0.496 3.969; C -2.779 -0.565 1.810; N -0.371 -0.817 1.850; H -0.896 -3.076 3.239; H -1.827 -3.114 1.738; H -2.655 -2.899 3.289; H -0.692 -0.888 4.537; H -1.418 0.585 3.885; H -2.450 -0.703 4.537; H -2.713 0.524 1.738; H -3.719 -0.811 2.307; H -2.816 -0.973 0.796; H 0.434 -1.138 2.377"}}, {"species": "Zr(NH2)(NHtBu)3", "name": "amidotris(tert-butylamido)zirconium", "formula": "C12H32N4Zr", "spin": "singlet", "starts_relaxed": {"by the learned potential": 48, "by DFT, until clearly higher": 2}, "in_PBE0-D3(BJ)": {"bonds_to_the_centre": [{"ligand": "NH2", "count": 1, "distances_Å": {"Zr–N": 2.06}, "bond_order": 0.99, "relaxed_force_constant_N_per_m": 269, "ligand's_intrinsic_charge_e": -0.39}, {"ligand": "NHtBu", "count": 1, "distances_Å": {"Zr–N": 2.062}, "bond_order": 0.94, "relaxed_force_constant_N_per_m": 263, "ligand's_intrinsic_charge_e": -0.37}, {"ligand": "NHtBu", "count": 2, "distances_Å": {"Zr–N": 2.048}, "bond_order": 1.02, "relaxed_force_constant_N_per_m": 276, "ligand's_intrinsic_charge_e": -0.34}], "angles_degrees": {"N–Zr–N": [105, 106, 109, 110, 111, 116]}, "centre's_charge_e": {"intrinsic": 1.43, "Bader": 2.45}, "dipole_moment_D": 0.31, "highest_filled_level_eV": -6.01, "orbital_gap_eV": 5.64, "zero_point_energy_kJ_per_mol": 1145.7, "entropy_at_298_K_J_per_mol_K": 699, "strongest_harmonic_infrared_bands_[cm⁻¹,km/mol]": [[615, 251], [1000, 131], [1251, 448], [3113, 145], [3125, 316]], "atoms_Å": "Zr 0.000 0.000 0.000; N 0.288 0.959 1.800; H 0.090 0.591 2.720; H 0.673 1.886 1.915; C -0.129 -4.225 0.186; C 0.621 -3.052 0.818; C -0.130 -2.581 2.059; C 2.027 -3.501 1.217; N 0.692 -1.939 -0.116; H 0.377 -4.554 -0.725; H -1.144 -3.928 -0.081; H -0.185 -5.077 0.867; H -0.256 -3.393 2.776; H -1.126 -2.214 1.791; H 0.423 -1.780 2.557; H 1.996 -4.329 1.929; H 2.572 -2.671 1.669; H 2.584 -3.834 0.338; H 1.170 -2.225 -0.964; C -3.919 0.350 -1.843; C -2.968 -0.651 -1.190; C -3.773 -1.649 -0.356; C -2.201 -1.400 -2.274; N -2.017 0.062 -0.348; H -4.477 0.903 -1.083; H -3.358 1.069 -2.442; H -4.642 -0.153 -2.490; H -4.501 -2.188 -0.968; H -4.315 -1.132 0.440; H -3.105 -2.377 0.107; H -1.502 -2.111 -1.829; H -1.631 -0.702 -2.892; H -2.885 -1.951 -2.923; H -2.516 0.689 0.275; C 2.415 2.893 -1.926; C 2.216 1.381 -1.847; C 2.596 0.746 -3.184; C 3.102 0.810 -0.745; N 0.827 1.079 -1.528; H 1.776 3.324 -2.701; H 3.451 3.147 -2.164; H 2.152 3.359 -0.974; H 1.957 1.129 -3.984; H 2.466 -0.337 -3.139; H 3.634 0.961 -3.448; H 2.857 1.256 0.223; H 2.980 -0.273 -0.663; H 4.155 1.013 -0.949; H 0.208 1.494 -2.214"}}, {"species": "Me2C=CH2", "name": "isobutene", "formula": "C4H8", "smiles": "C=C(C)C", "spin": "singlet"}], "run_times": ["search over shapes, conformers and spins, with the learned potential OrbMol-v2, 3 runs (12 to 61 atoms): 18 to 1,613 s each on 4 vCPUs (AMD EPYC, Intel Xeon).", "PBE0-D3(BJ) relaxations and vibrations, in the DFT code, 2 runs (49 to 61 atoms): 668 to 1,004 s each on 32 vCPUs (AMD EPYC).", "single points in four functionals, with PBE0's charges and bond orders, in the DFT code, 3 runs (49 to 61 atoms): 260 to 533 s each on 32 vCPUs (AMD EPYC).", "PBE0-D3(BJ) relaxations and vibrations, in the DFT code (12 atoms): 16 s on 4 vCPUs (AMD EPYC).", "single points in four functionals, with PBE0's charges and bond orders, in the DFT code (12 atoms): 53 s on 4 vCPUs (AMD EPYC).", "PBE0 single points without and with spin–orbit coupling, in the DFT code, 2 runs (61 atoms): 41 to 56 s each on 32 vCPUs (AMD EPYC).", "PBE0 single points without and with spin–orbit coupling, in the DFT code (49 atoms): 64 s on 16 vCPUs (AMD EPYC).", "PBE0 single points without and with spin–orbit coupling, in the DFT code (12 atoms): 4 s on 4 vCPUs (AMD EPYC).", "search for the saddle point, with the learned potential OrbMol-v2 (61 atoms): 7,452 s on 4 vCPUs (AMD EPYC).", "PBE0-D3(BJ) saddle search and vibrations, in the DFT code (61 atoms): 3,001 s on 32 vCPUs (AMD EPYC)."]}